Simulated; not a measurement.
{"reaction": "[GaMe2(NMe2)]2 → 2 GaMe2(NMe2)", "what": "Splitting the dimer of (dimethylamido)dimethylgallium, in the gas", "ligands": {"Me": "methyl", "NMe2": "dimethylamido"}, "about": "Each species is calculated as one uncharged molecule in vacuum, in its lowest form found, whatever its form in a real solid, liquid or vapour. Molecules are chosen to fill series, and some have never been made.", "series": ["Splitting the dimer of MMe2(NMe2), in the gas", "Splitting the dimer of Ga(NMe2)Z2, in the gas", "Splitting the dimer of GaMe2Z, in the gas"], "method": {"program": "The DFT code, in Gaussian basis sets, with all electrons and scalar relativity (X2C).", "structures": "Shapes, conformers and spins were searched with the learned potential OrbMol-v2. The lowest few of each spin were then relaxed in PBE0-D3(BJ), which also gave the harmonic vibrations. That used x2c-TZVPPall on C and H, and the energies' basis on other atoms.", "energies": "Single points on those structures, each with a search for lower electronic states, in x2c-TZVPPall (quadruple zeta from K on) with added diffuse functions, and with no counterpoise correction. Open shells are unrestricted, and so is a singlet where that lowers it. Each species has the spin that is lowest in ωB97M-V, which is the main method. ωB97M(2) is a double hybrid.", "CCSD(T)": "On restricted Hartree–Fock orbitals, in x2c-TZVPPall, plus MP2's change on going to x2c-QZVPPall with added diffuse functions. Hf to Hg instead have cc-pwCVTZ-PP and cc-pwCVQZ-PP, with core potentials. The valence is correlated, with any shells just under it, and the rest is frozen. It isn't extrapolated to a complete basis.", "thermal_terms": "An ideal gas at 1 bar, of rigid rotors with PBE0-D3(BJ)'s unscaled harmonic vibrations. The entropy of modes under about 100 cm⁻¹ is damped by Grimme's formula. Only one conformer counts, so entropies and free energies of floppy molecules are rough. All the methods share these terms, and the spin–orbit shift.", "charges_and_bond_orders": "Intrinsic charges and spin populations come from the DFT code's own form of intrinsic atomic orbitals, and bond orders are Wiberg–Mayer indices in similar orbitals.", "spin_orbit_coupling": "Only degenerate radicals' first-order lowering is counted, from their PBE0 orbitals, or for a free atom from the DFT code's built-in PBE atom."}, "check_against_measurements": "This reaction counts as unchecked, as the check had too few cases like it. On 20 measured enthalpies of splitting dimers (halides of Li, Na, K, Al, Ga, In, Sn and Fe, and Al2Me6), ωB97M-V is off by a mean of 5 kJ/mol (3.1%), and passes the marks that were set beforehand.", "check_of_the_search": "Of 139 random reactions that were searched again, with 2.5 times the effort and other random starts, 0 of 263 species and 2 of 32 saddles came out over 4 kJ/mol lower. The largest fall in a barrier was 41 kJ/mol (13%). The reaction enthalpies moved by a mean of 0.1 kJ/mol (0.04%). That leaves out 1 whose repeat hadn't ended.", "products_less_reactants": {"enthalpy_at_298_K_kJ_per_mol": {"ωB97M-V": 188.3, "PBE0-D3(BJ)": 180.8, "r²SCAN-D4": 182.8, "ωB97M(2)": 191.3, "CCSD(T)": 196.1}, "agreement": "The 5 values agree on its sign. They span 15 kJ/mol, or 8% of ωB97M-V's.", "its_parts_kJ_per_mol": {"ωB97M-V electronic energy": 195.8, "spin–orbit shift": 0.0, "PBE0-D3(BJ) zero-point energy": -10.8, "heating to 298 K": 3.2}, "PBE0-D3(BJ)_entropy_at_298_K_J_per_mol_K": 222, "ωB97M-V_Gibbs_energy_at_1_bar_kJ_per_mol": {"298 K": 122, "500 K": 80, "700 K": 40}, "D3(BJ)_dispersion's_part_of_PBE0's_value_kJ_per_mol": 40.0}, "ceilings_on_the_rate": {"method": "A rough ceiling, as no path was searched: the equilibrium constant, times the rate at which the two products would rejoin if every collision of hard spheres 5 Å across did so, and at most kT/h. A barrier to rejoining, a change of spin or the need to line up makes the real rate lower, perhaps by powers of ten. It's the forward rate alone, in the high-pressure limit, so a small molecule at a reactor's pressure can be far slower, and a surface far faster. The rates aren't checked against measurements, and an error of 10 kJ/mol changes one 8-fold at 300 °C. The methods share their entropies, whose error can be tenfold too, and isn't in the spread.", "200 °C": {"log10_of_the_rate_per_s": {"ωB97M-V": -0.1, "PBE0-D3(BJ)": 0.8, "r²SCAN-D4": 0.5, "ωB97M(2)": -0.4, "CCSD(T)": -0.9}, "spread_across_methods_in_powers_of_ten": 1.7, "in_ωB97M-V": {"set_by": "the products' parting", "ΔH_kJ_per_mol": 186, "log10_of_the_prefactor_of_exp(−ΔH/RT)_per_s": 20.4}}, "300 °C": {"log10_of_the_rate_per_s": {"ωB97M-V": 3.4, "PBE0-D3(BJ)": 4.1, "r²SCAN-D4": 3.9, "ωB97M(2)": 3.1, "CCSD(T)": 2.7}, "spread_across_methods_in_powers_of_ten": 1.4, "in_ωB97M-V": {"set_by": "the products' parting", "ΔH_kJ_per_mol": 184, "log10_of_the_prefactor_of_exp(−ΔH/RT)_per_s": 20.2}}, "400 °C": {"log10_of_the_rate_per_s": {"ωB97M-V": 5.8, "PBE0-D3(BJ)": 6.4, "r²SCAN-D4": 6.2, "ωB97M(2)": 5.5, "CCSD(T)": 5.2}, "spread_across_methods_in_powers_of_ten": 1.2, "in_ωB97M-V": {"set_by": "the products' parting", "ΔH_kJ_per_mol": 183, "log10_of_the_prefactor_of_exp(−ΔH/RT)_per_s": 19.9}}}, "species": [{"species": "[GaMe2(NMe2)]2", "name": "(dimethylamido)dimethylgallium dimer", "formula": "C8H24Ga2N2", "spin": "singlet", "starts_relaxed": {"by the learned potential": 64, "by DFT, until clearly higher": 2}, "in_PBE0-D3(BJ)": {"bonds_to_the_centre": [{"ligand": "Me", "count": 4, "distances_Å": {"Ga–C": 1.969}, "bond_order": 0.87, "relaxed_force_constant_N_per_m": 225, "ligand's_intrinsic_charge_e": -0.32}, {"ligand": "NMe2", "count": 2, "binds": "bridging", "distances_Å": {"Ga–N": [2.032, 2.033]}, "sum_of_those_bonds'_orders": 1.07, "ligand's_intrinsic_charge_e": -0.21}], "angles_degrees": {"C–Ga–C": [123], "C–Ga–N": [109, 111], "N–Ga–N": [87]}, "distance_between_the_centres_Å": 2.899, "bond_order_between_the_centres": 0.05, "centre's_charge_e": {"intrinsic": 0.85, "Bader": 1.46}, "dipole_moment_D": 0.59, "highest_filled_level_eV": -6.69, "orbital_gap_eV": 6.32, "zero_point_energy_kJ_per_mol": 816.5, "entropy_at_298_K_J_per_mol_K": 600, "strongest_harmonic_infrared_bands_[cm⁻¹,km/mol]": [[500, 146], [740, 126], [959, 146], [3003, 264], [3048, 162]], "atoms_Å": "Ga 0.000 0.000 0.000; C 1.136 0.308 1.578; H 2.171 0.030 1.365; H 1.132 1.350 1.902; H 0.801 -0.304 2.419; C -0.231 -1.778 -0.812; H -0.864 -1.765 -1.700; H -0.679 -2.468 -0.093; H 0.738 -2.194 -1.099; C 0.244 0.930 -2.772; N 0.409 1.411 -1.405; C 1.717 2.037 -1.266; H 1.011 0.191 -3.028; H -0.730 0.457 -2.901; H 0.314 1.753 -3.493; H 1.860 2.403 -0.250; H 1.825 2.886 -1.952; H 2.522 1.328 -1.490; Ga -1.144 2.552 -0.761; C -2.367 2.995 -2.239; H -3.288 3.434 -1.849; H -2.640 2.130 -2.844; H -1.910 3.734 -2.900; C -0.477 3.901 0.508; H 0.195 3.478 1.258; H 0.067 4.688 -0.019; H -1.307 4.376 1.035; C -2.132 1.187 1.660; N -1.790 0.924 0.268; C -2.897 0.232 -0.381; H -3.031 1.811 1.736; H -1.316 1.704 2.163; H -2.331 0.254 2.202; H -2.663 0.022 -1.425; H -3.112 -0.723 0.112; H -3.811 0.836 -0.358"}}, {"species": "GaMe2(NMe2)", "name": "(dimethylamido)dimethylgallium", "formula": "C4H12GaN", "spin": "singlet", "starts_relaxed": {"by the learned potential": 24, "by DFT, until clearly higher": 1}, "in_PBE0-D3(BJ)": {"bonds_to_the_centre": [{"ligand": "Me", "count": 2, "distances_Å": {"Ga–C": 1.956}, "bond_order": 0.89, "relaxed_force_constant_N_per_m": 235, "ligand's_intrinsic_charge_e": -0.3}, {"ligand": "NMe2", "count": 1, "distances_Å": {"Ga–N": 1.824}, "bond_order": 1.0, "relaxed_force_constant_N_per_m": 349, "ligand's_intrinsic_charge_e": -0.3}], "angles_degrees": {"C–Ga–C": [128], "C–Ga–N": [116]}, "centre's_charge_e": {"intrinsic": 0.9, "Bader": 1.4}, "dipole_moment_D": 0.16, "highest_filled_level_eV": -5.98, "orbital_gap_eV": 5.65, "zero_point_energy_kJ_per_mol": 402.9, "entropy_at_298_K_J_per_mol_K": 411, "strongest_harmonic_infrared_bands_[cm⁻¹,km/mol]": [[769, 61], [1020, 103], [1245, 78], [2968, 254], [2994, 114]], "atoms_Å": "Ga 0.000 0.000 0.000; C 0.496 -1.528 1.116; H 1.140 -1.211 1.938; H -0.383 -2.015 1.539; H 1.049 -2.267 0.532; C -1.794 0.694 -0.357; H -1.877 1.735 -0.036; H -2.015 0.664 -1.427; H -2.555 0.114 0.165; C 1.200 2.028 -1.655; N 1.379 0.884 -0.803; C 2.760 0.516 -0.652; H 1.591 1.847 -2.668; H 1.722 2.913 -1.265; H 0.143 2.281 -1.748; H 2.862 -0.354 0.000; H 3.355 1.332 -0.215; H 3.224 0.265 -1.618"}}], "notes_on_the_results": {"remarks": ["The dimer is bridged by 2 NMe2."]}, "run_times": ["search over shapes, conformers and spins, with the learned potential OrbMol-v2, 2 runs (18 to 36 atoms): 65 to 558 s each on 4 vCPUs (AMD EPYC).", "PBE0-D3(BJ) relaxations and vibrations, in the DFT code (36 atoms): 581 s on 16 vCPUs (AMD EPYC).", "single points in four functionals, with PBE0's charges and bond orders, in the DFT code (36 atoms): 252 s on 16 vCPUs (AMD EPYC).", "PBE0-D3(BJ) relaxations and vibrations, in the DFT code (18 atoms): 128 s on 8 vCPUs (AMD EPYC).", "single points in four functionals, with PBE0's charges and bond orders, in the DFT code (18 atoms): 94 s on 8 vCPUs (AMD EPYC).", "CCSD(T) in a triple-zeta basis, and MP2 in a quadruple-zeta one, in the DFT code (36 atoms): 79 s on one H200.", "CCSD(T) in a triple-zeta basis, and MP2 in a quadruple-zeta one, in the DFT code (18 atoms): 180 s on 16 vCPUs (AMD EPYC)."]}